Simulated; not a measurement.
{"formula": "CuPdO2", "space_group": "Pmmm", "property": "relaxed structure and formation energy", "method": {"name": "r²SCAN+U (U = 3 eV on Cu)", "program": "dft", "known_error": "On oxides, oxysalts and halides of mono- and divalent Cu in our tests, each left out of the fit of its elements' energies, it missed measured formation enthalpies by 0.02 eV per atom on average. Its competing phases and elements may have used any of our builds. Put on one zero, their energies agreed within 0.13 meV per atom in nine of ten, but about one magnetic run in fifty ended in another state."}, "notes": ["A learned potential took the relaxation's first steps, and DFT finished it. No distortion of lower symmetry was looked for, except any that an order of spins or orbitals brings, so the crystal may be unstable against one.", "The hull is built from a list of measured and predicted phases of these elements, in the same method. Most of those were relaxed by a learned potential and then loosely by DFT, which in a few left the potential's cell as it was.", "The energies of the metals with a U, and of O₂, F₂ and Cl₂, each have a shift that is fitted to measured formation enthalpies.", "The states at the Fermi level are averaged over about 0.1 eV.", "The formation energy is relative to Cu's fitted energy, fcc Pd (ferromagnetic in r²SCAN, unlike the real metal; the moments lower that metal by about 10 meV per Pd atom) and O₂'s fitted energy.", "The relaxed crystal is itself among the listed phases, one from the Materials Project.", "r²SCAN+U can choose the wrong magnetic order, or give one to a crystal that really has none."], "caution": "Some of these results are doubtful; see the notes after them.", "values": {"formation_energy_eV_per_atom": -0.714, "energy_above_hull_meV_per_atom": 60, "band_gap_eV": 0.0, "states_at_fermi_level_per_eV_per_atom": 0.14, "unenhanced_sommerfeld_coefficient_mJ_per_K2_per_mol_of_atoms": 0.32, "density_g_per_cm3": 7.16, "volume_Å3_per_atom": 11.7, "magnetic_order": "antiferromagnetic", "kind_of_order_is_decided_in_this_method": true, "net_moment_μB_per_formula_unit": 0.0, "dimensions_of_bonding": 3, "is_polar": false, "nearest_neighbours_Å": {"Cu–O": 1.95, "Pd–O": 2.03}, "neighbours": {"Cu": "4 O at 1.95 Å [CuO₄ square, angles 81 to 99°]", "Pd": "4 O at 2.03 Å and 4 Pd (2 at 2.96 and 2 at 3.01 Å) [PdO₄ square, angles 84 to 96°]", "O": "2 Cu at 1.95 Å and 2 Pd at 2.03 Å"}, "shortest_distances_of_other_pairs_Å": {"Cu–Cu": 2.96, "Cu–Pd": 3.37}, "lowest_mixture_of_other_formulas": [{"formula": "CuO", "space_group": "C2/c", "share_of_atoms": 0.5, "formation_energy_eV_per_atom": -0.813, "structure_is_from": "the Materials Project"}, {"formula": "PdO", "space_group": "P4_2/mmc", "share_of_atoms": 0.5, "formation_energy_eV_per_atom": -0.66, "structure_is_from": "the Materials Project"}], "energy_above_that_mixture_meV_per_atom": 22}, "structure": {"cell": {"a": 2.956, "b": 3.015, "c": 5.253}, "sites": [["Cu", "1a", 0, 0, 0], ["Pd", "1h", 0.5, 0.5, 0.5], ["O", "2s", 0.5, 0, 0.2409]], "relaxed_in": "r²SCAN+U (U = 3 eV on Cu)", "before_relaxation": {"source": "a calculated one from the Open Quantum Materials Database", "space_group": "Pmmm", "cell": {"a": 2.934, "b": 3.038, "c": 5.272}, "sites": [["Cu", "1a", 0, 0, 0], ["Pd", "1h", 0.5, 0.5, 0.5], ["O", "2s", 0.5, 0, 0.2413]]}}, "notes_on_the_results": {"notes": ["Through its 4 O, Cu shares edges with 2 Cu, and corners with 8 Pd. Through its 4 O, Pd shares edges with 2 Pd, and corners with 8 Cu.", "The crystal lies 60 meV per atom above another structure of this formula, one from the Materials Project in space group Pmna. That structure has a formation energy of −0.774 eV per atom and 11.6 Å³ per atom, and is listed with 8 atoms in its primitive cell. On its own mesh of k-points, that structure's gap is 1.3 eV in r²SCAN+U (a full calculation may find another magnetic order, and a gap that differs by about 1 eV).", "Occupations of the d shells' natural orbitals, out of 1 for each spin, with U = 3 eV on Cu: Cu, majority 1.00 × 2, 0.99, 0.98, 0.97 and minority 1.00 × 2, 0.99, 0.97, 0.47.", "The electrons with a U may settle in several states, and this is the lowest that a search found in this cell.", "It has no gap, as the valence and conduction bands overlap, by at least 0.36 eV.", "The crystal comes out as a metal with its U, which suits insulators: a U favours moments, and an order of charges or orbitals that would open a gap can be missed."]}, "run_times": {"relaxation_and_ground_state": ["The learned potential PET-MAD, first guess at the structure, which DFT may not use (4 atoms): 9 s on 4 vCPUs (Intel Xeon).", "r²SCAN+U single point, 18 runs: from 4 s (4 atoms, 392 k-points, light settings) to 12 s (8 atoms, 60 k-points, spin-polarised, light settings) on 4 vCPUs, summing to 2.6 min.", "r²SCAN+U single point (8 atoms, 2,304 k-points, spin-polarised): 39 s on 16 vCPUs (Intel Xeon).", "r²SCAN+U search for the lowest filling of the orbitals, 2 runs (spin-polarised, light settings): 7 s (4 atoms, 75 k-points) and 7 s (8 atoms, 32 k-points) on 4 vCPUs (Intel Xeon).", "r²SCAN+U relaxation, 4 runs (spin-polarised): from 14 s (4 atoms, 792 k-points, 6 steps) to 34 s (4 atoms, 4,320 k-points, 5 steps) on 16 vCPUs (Intel Xeon), summing to 96 s.", "r²SCAN+U single point with band energies, 4 runs (8 atoms, 2,304 k-points, spin-polarised): from 26 s (bands at 10 k-points) to 72 s (bands at 1,185 k-points) on 16 vCPUs (Intel Xeon), summing to 2.8 min.", "Together these used 93 vCPU-minutes."]}}